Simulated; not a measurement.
{"formula": "InTe", "space_group": "R-3m", "property": "refractive index and optical absorption", "method": {"name": "r²SCAN+rVV10 by independent particles, moved to HSE06's gap, without excitons, local fields, phonons or spin–orbit coupling", "program": "dft", "known_error": "In our tests on 54 crystals with direct gaps over 1.2 eV, it missed the refractive index measured below the gap by 3% on average, while Abbe numbers were about a quarter too high, and absorption near the edge was often only half the measured."}, "notes": ["Local fields would lower the index and the absorption most for light polarised perpendicular to its layers. In our tests on four layered semiconductors, that index less the one within the layers was 0.2 to 0.6 too high, so a large birefringence may be half the real one, and a small one many times too small or of the wrong sign. If p, d or f levels of Te form a band edge, spin–orbit coupling mixes them, which can shrink the spread between polarisations.", "Coordinates of k are in the reciprocal axes of the conventional cell.", "The remaining notes are on the crystal's structure and ground state.", "Without spin–orbit coupling, a narrow gap in r²SCAN+rVV10 of a compound of Sb, Te, Hg or Tl can be too wide as well as too narrow."], "caution": "Some of these results are doubtful; see the notes after them.", "structure": {"cell": {"a": 4.317, "c": 26.71}, "sites": [["In", "6c", 0, 0, 0.052], ["Te", "6c", 0, 0, 0.2298]], "relaxed_in": "r²SCAN+rVV10", "starting_structure": "a calculated one from the Alexandria database"}, "values": {"refractive_index_at_long_wavelengths": 2.99, "electronic_permittivity": 8.94, "refractive_index_at_589_nm": 3.51, "refractive_index_at_589_nm_by_polarisation": {"across c": 3.44, "along c": 3.64}, "birefringence_at_long_wavelengths": 0.169, "birefringence_at_589_nm": 0.203, "abbe_number": null, "onset_of_direct_absorption_at_1_per_μm_eV": 1.19, "onset_above_band_gap_eV": 0.24, "onset_of_direct_absorption_at_10_per_μm_eV": 2.42, "direct_absorption_at_589_nm_per_μm": 3.2, "efficiency_of_an_ideal_solar_cell_0.5_μm_thick_by_direct_absorption_percent": 23.8}, "ground_state": {"method": "r²SCAN+rVV10", "program": "dft", "energy_above_hull_meV_per_atom": 0, "magnetic_order": "none"}, "notes_on_the_results": {"notes": ["Every transition is moved up by 0.26 eV, which makes the least direct gap 0.96 eV, as in HSE06. That is also its band gap.", "The transition across r²SCAN+rVV10's least direct gap, at the zone-boundary point k = (0, 0, 1.5), is allowed: its Kane energy 2|p|²/m is 2.97 eV, as a mean over polarisations (0.00 across c and 8.9 along c).", "Some polarisation reaches 1 per μm at 0.99 eV, and at 2.04 eV all of them do, a spread of 1.05 eV. By axis, it is first reached at 2.04 eV across c and 0.99 eV along c.", "Up to 8 eV, the mean ε₂, smoothed, has a peak of 16 at 4.3 eV.", "Light of 589 nm lies above the direct gap, so the index there is the real part of a complex one, which we haven't tested and which can change fast with the wavelength. The mean index rises by 0.5218 from 656 to 486 nm, for an Abbe number of 4.8, which doesn't count, since the crystal absorbs at or near those wavelengths.", "Sunlight (AM1.5G) offers 50.5 mA/cm² above the band gap of 0.96 eV, of which a film 500 nm thick on a mirror, with no reflection at its front, absorbs 39.0. With only the radiative loss of a perfect absorber with that gap, a film's efficiency would be 23.8%.", "Spin–orbit coupling, which is left out, narrows the least direct gap by 0.11 eV, and may move the onsets by as much.", "The onsets share the error of HSE06's gap. In our tests on 27 semiconductors to which it gave under 1 eV, HSE06 missed the measured gap by 0.2 eV on average."]}, "run_times": {"this_property": ["HSE06 single point with band energies (4 atoms, 100 k-points, bands at 2 k-points): 11 s on 16 vCPUs (AMD EPYC).", "r²SCAN+rVV10 single point with independent-particle optics, 2 runs (4 atoms, 256 k-points): 15 s (1 k-point for the optics, 8 empty bands) and 3.2 min (26 empty bands) on 4 vCPUs (AMD EPYC).", "Together these used 17 vCPU-minutes."]}}